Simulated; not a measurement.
{"formula": "LiVO2(IO3)2", "space_group": "P2_1/c", "property": "electric field gradients and quadrupole couplings", "method": {"name": "r²SCAN", "program": "dft", "known_error": "In our tests on 74 crystals, 83 quadrupole couplings of various elements lay typically 10% from the measured ones, and within 25% four times in five, though small ones can be far off."}, "notes": ["The gradients are for atoms at rest. Vzz is the tensor's principal value of largest size. A coupling is the size of eQVzz/h, for the isotope's tabulated quadrupole moment Q (Stone, IAEA, INDC(NDS)-0833, 2021). A site's number counts its element's sites in the structure's order.", "Spin–orbit coupling is left out, which can move the gradients at and beside I. In our tests it moved some heavy elements' by next to nothing, and Bi's in Bi₂Se₃ by over half.", "The remaining notes are on the crystal's structure and ground state.", "In a chromate or an alkali metal's vanadate, the gap in r²SCAN can be too wide, as four were by 15 to 23% in our tests."], "values": {"sites": {"Li": {"Vzz_1e21_V_per_m2": -0.078, "asymmetry": 0.66, "isotope": "7Li", "quadrupole_coupling_size_MHz": 0.076, "highest_NQR_line_MHz": 0.04}, "V": {"Vzz_1e21_V_per_m2": -4.74, "asymmetry": 0.39, "isotope": "51V", "quadrupole_coupling_size_MHz": 5.96, "highest_NQR_line_MHz": 1.26}, "I1": {"Vzz_1e21_V_per_m2": -54.1, "asymmetry": 0.23, "Vzz_axis": "at 49° to its shortest bond (to O)", "isotope": "127I", "quadrupole_coupling_size_MHz": 899, "highest_NQR_line_MHz": 267}, "I2": {"Vzz_1e21_V_per_m2": -55.0, "asymmetry": 0.19, "Vzz_axis": "at 53° to its shortest bond (to O)", "isotope": "127I", "quadrupole_coupling_size_MHz": 915, "highest_NQR_line_MHz": 273}, "O1": {"Vzz_1e21_V_per_m2": 15.4, "asymmetry": 0.2, "isotope": "17O", "quadrupole_coupling_size_MHz": 9.51, "highest_NQR_line_MHz": 2.83}, "O2": {"Vzz_1e21_V_per_m2": 12.8, "asymmetry": 0.31, "isotope": "17O", "quadrupole_coupling_size_MHz": 7.92, "highest_NQR_line_MHz": 2.33}, "O3": {"Vzz_1e21_V_per_m2": 4.43, "asymmetry": 0.46, "isotope": "17O", "quadrupole_coupling_size_MHz": 2.74, "highest_NQR_line_MHz": 0.792}, "O4": {"Vzz_1e21_V_per_m2": 14.6, "asymmetry": 0.21, "isotope": "17O", "quadrupole_coupling_size_MHz": 9.01, "highest_NQR_line_MHz": 2.68}, "O5": {"Vzz_1e21_V_per_m2": 15.1, "asymmetry": 0.23, "isotope": "17O", "quadrupole_coupling_size_MHz": 9.34, "highest_NQR_line_MHz": 2.77}, "O6": {"Vzz_1e21_V_per_m2": -4.59, "asymmetry": 0.8, "isotope": "17O", "quadrupole_coupling_size_MHz": 2.84, "highest_NQR_line_MHz": 0.777}, "O7": {"Vzz_1e21_V_per_m2": 14.7, "asymmetry": 0.08, "isotope": "17O", "quadrupole_coupling_size_MHz": 9.1, "highest_NQR_line_MHz": 2.73}, "O8": {"Vzz_1e21_V_per_m2": 13.2, "asymmetry": 0.46, "isotope": "17O", "quadrupole_coupling_size_MHz": 8.16, "highest_NQR_line_MHz": 2.36}}}, "structure": {"cell": {"a": 10.007, "b": 5.183, "c": 13.721, "beta": 118.45}, "sites": [["Li", "4e", 0.2388, 0.2345, 0.4349], ["V", "4e", 0.2684, 0.7224, 0.0498], ["I", "4e", 0.0735, 0.1852, 0.1681], ["I", "4e", 0.4174, 0.7033, 0.329], ["O", "4e", 0.0793, 0.0687, 0.2932], ["O", "4e", 0.1167, 0.5545, 0.4341], ["O", "4e", 0.1533, 0.0172, 0.529], ["O", "4e", 0.1877, 0.5744, 0.6567], ["O", "4e", 0.3079, 0.0769, 0.8249], ["O", "4e", 0.3613, 0.6208, 0.9855], ["O", "4e", 0.3921, 0.0941, 0.0779], ["O", "4e", 0.4258, 0.6329, 0.1983]], "relaxed_in": "r²SCAN", "starting_structure": "a measured one from the Crystallography Open Database"}, "ground_state": {"method": "r²SCAN", "program": "dft", "energy_above_hull_meV_per_atom": 0, "magnetic_order": "none"}, "notes_on_the_results": {"notes": ["By Löwdin's projections, I1's p orbital along the axis of Vzz holds 1.11 electrons, and the two across it 0.83 each on average; I2's p orbital along the axis of Vzz holds 1.13 electrons, and the two across it 0.83 each on average. These counts move charge from anions to cations, so they compare only between sites with like neighbours, and to about 0.03 electron. In our tests such counts followed large changes of a gradient, but not always those of about 10%."]}, "run_times": {"this_property": ["r²SCAN single point with electric field gradients (48 atoms, 60 k-points): 22 s on 16 vCPUs (Intel Xeon).", "r²SCAN single point (48 atoms, 60 k-points): 37 s on 16 vCPUs (AMD EPYC).", "Together these used 16 vCPU-minutes."]}}